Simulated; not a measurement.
{"molecule": "NiCp", "what": "How (cyclopentadienyl)nickel ionises, takes up an electron and breaks into ions, in the gas", "formula": "C5H5Ni", "ligands": {"Cp": "cyclopentadienyl"}, "about": "Each species is calculated as one molecule in vacuum, in its lowest form found. Molecules are chosen to fill series, and some have never been made.", "series": ["The ions of MCp, in the gas", "The ions of NiX, in the gas", "Ions by the loss of Cp from MCp, in the gas", "Ions by the loss of X from NiX, in the gas"], "method": {"program": "PySCF 2.15.1, with density fitting. Our own code converges most of its orbitals, by direct minimisation, moves the atoms, and does some of its sums in a faster order.", "structures": "Relaxed in ωB97X-D3(BJ) and def2-TZVP (def2-SVP on C and H past 12 atoms), with core potentials beyond Kr, and with diffuse s and p functions for an anion. Differences of its forces gave the harmonic vibrations. Hirshfeld's charges and spins rest on spherical, spin-restricted Hartree–Fock atoms in their ground configurations, with fractional fillings.", "search": "A neutral's shapes, conformers and spins were searched with the learned potential OrbMol-v2, and then with DFT. Each ion was relaxed in its likely spins, first in def2-SVP, from the neutral's structure, from forms that the potential proposed and, with up to 8 atoms, from stretched and bent ones. It's the lowest form that any start reached, even if its bonds changed. Other isomers weren't searched for, and may lie lower.", "energies": "Differences of single points on those structures, with all electrons and scalar relativity (X2C), in x2c-TZVPPall with diffuse s, p and d functions (on H, x2c-TZVPall with a diffuse s). Each electronic state is the lowest found in ωB97X-D3(BJ), and the other methods start from it. Open shells are unrestricted, and so is a singlet where that was found to lower it. The main method is ωB97M-V, whose VV10 term is added after convergence, and B2GP-PLYP is a double hybrid. Each species has the spin that is lowest in ωB97M-V, unless all three other functionals put another lower. PBE0, and r²SCAN more so, tend to spread a hole or an extra electron too widely, which makes such ions too stable. An anion counts only if it holds its electron, in ωB97M-V and at its own structure, since the energy of one that doesn't depends on the basis.", "CCSD(T)": "On BHandHLYP's determinant of the same state, in x2c-QZVPPall with diffuse s to f functions (on H, x2c-TZVPPall with diffuse s and p). The empty orbitals are cut to the natural ones with fillings over about 10⁻⁴, and MP2 adds the rest. The valence is correlated, with the outer core of groups 1 to 12 and the filled d shell of groups 13 and 14. It isn't extrapolated to a complete basis.", "shared_terms": "Every method's value includes the same spin–orbit shift, from two-component X2C with Boettger's screening, in a split-valence basis, with 30% exact and 70% non-collinear Slater exchange, whose spin part is scaled where a transition metal's spin would otherwise change. In tests that scaling itself lowered a state by up to 0.14 eV (2% of an ionisation energy), and which states had it isn't recorded. The shift can also miss much of a degenerate level's lowering, which matters most in small radicals of heavy metals. Adiabatic values and thresholds are for 0 K, with the same unscaled zero-point energies. Vertical ones have none. An affinity is positive where the anion lies below the neutral.", "neutrals_whose_search_was_refined_in_PBE0-D3(BJ)_in_dft": ["NiCp", "Cp"]}, "checks_against_measurements": ["On 24 measured vertical ionisation energies of transition metals' compounds (d⁰ and d¹⁰ halides and oxides, metallocenes and two carbonyls), ωB97M-V is off by a mean of 0.22 eV (2.3%), which passes the limit of 5% that was set beforehand, as do its trends. Its mean signed error is -0.7%, and its largest is 0.64 eV. Its differences between related molecules are 32% off, and 27 of the 30 that are clearly not zero have the right sign. The other methods' mean errors are PBE0-D3(BJ) 3.5% on 24, r²SCAN-D4 4.2% on 24, B2GP-PLYP-D3(BJ) 4.2% on 24, CCSD(T) 1.6% on 16.", "On 23 measured adiabatic ionisation energies of transition metals' compounds (small oxides, carbonyls, Cp compounds and three monofluorides), ωB97M-V is off by a mean of 0.22 eV (2.9%), which passes the limit of 5% that was set beforehand, as do its trends. Its mean signed error is -1.8%, and its largest is 0.68 eV. Its differences between related molecules are 16% off, and 37 of the 38 that are clearly not zero have the right sign. The other methods' mean errors are PBE0-D3(BJ) 2.4% on 23, r²SCAN-D4 2.7% on 23, B2GP-PLYP-D3(BJ) 7.1% on 23, CCSD(T) 1.7% on 14.", "On 36 measured adiabatic electron affinities of transition metals' compounds (mostly oxides and carbonyls, with only two halides), ωB97M-V is off by a mean of 0.20 eV (9.8%), which passes the limit of 12% that was set beforehand, as do its trends. It had no case like this one, so this counts as unchecked.", "On 14 measured vertical detachment energies (two thirds of them of metal halides' closed-shell anions), ωB97M-V is off by a mean of 0.13 eV (2.7%), but that is too few to judge. It gave no value for 1 more. Its mean signed error is -2.0%, and its largest is 0.22 eV. Its differences between related molecules are 17% off, and 5 of the 5 that are clearly not zero have the right sign. The other methods' mean errors are PBE0-D3(BJ) 11.1% on 14, r²SCAN-D4 15.0% on 14, B2GP-PLYP-D3(BJ) 5.4% on 14, CCSD(T) 1.2% on 14.", "On 16 measured thresholds of dissociative ionisation (of halomethanes, three hydrides and three carbonyls), ωB97M-V is off by a mean of 0.25 eV (2.1%), which passes the limit of 3% that was set beforehand, as do its trends. It had no case like this one, so this counts as unchecked.", "Vertical affinities and the other thresholds have no check of their own."], "check_of_the_search": "120 of these molecules, of up to 25 atoms, were drawn at random and calculated again from other starts, with twice the search. Of 63 main-group ones, 59 kept their ionisation energies and adiabatic affinity within 0.05 eV (about 0.5% of an ionisation energy), and in 1 a value changed by over 0.2 eV or only one search found the ion. Of 57 with a transition metal, 54 kept their ionisation energies and adiabatic affinity within 0.05 eV (about 0.5% of an ionisation energy), and in none a value changed by over 0.2 eV or only one search found the ion.", "check_in_a_second_code": "Psi4 1.11 repeated ωB97M-V's single points for 56 small molecules drawn at random, from its own first guess and with no search for the electronic state. Of 99 adiabatic ionisation energies and affinities, 88 agree within 0.02 eV (about 0.2% of an ionisation energy, or 1% of an affinity), and 9 differ by over 0.1 eV. In 8 of those Psi4's total energies are the higher, as they would be if it stopped in a higher state. The median difference is 0.3 meV. ", "doubts": ["Some of these results are doubtful; see the notes after them."], "ionisation": {"vertical_ionisation_energy": {"eV": {"ωB97M-V": 6.87, "PBE0-D3(BJ)": 6.71, "r²SCAN-D4": 6.56, "B2GP-PLYP-D3(BJ)": 7.35, "CCSD(T)": 6.89}, "agreement": "They agree on its sign, and span 0.79 eV (11% of ωB97M-V's).", "of_which_eV": {"spin–orbit": 0.03}}, "adiabatic_ionisation_energy": {"eV": {"ωB97M-V": 6.92, "PBE0-D3(BJ)": 6.77, "r²SCAN-D4": 6.61, "B2GP-PLYP-D3(BJ)": 7.4, "CCSD(T)": 6.93}, "agreement": "They agree on its sign, and span 0.79 eV (11% of ωB97M-V's).", "of_which_eV": {"zero-point": 0.08, "spin–orbit": 0.03}}, "the_ion's_relaxation_from_the_neutral's_structure_in_ωB97M-V_eV": -0.03, "the_orbital_that_is_emptied_in_ωB97M-V": {"percent_on": {"Ni 3d": 64, "C 2p": 32}, "rms_radius_Å": 1.4, "without_that_electron_it_is_a": "triplet"}}, "attachment": {"vertical_electron_affinity": {"eV": {"ωB97M-V": 0.5, "PBE0-D3(BJ)": 0.67, "r²SCAN-D4": 0.89, "B2GP-PLYP-D3(BJ)": 0.64, "CCSD(T)": 0.72}, "agreement": "They agree on its sign, and span 0.39 eV (78% of ωB97M-V's).", "of_which_eV": {"spin–orbit": 0.0}}, "adiabatic_electron_affinity": {"eV": {"ωB97M-V": 0.61, "PBE0-D3(BJ)": 0.75, "r²SCAN-D4": 0.9, "B2GP-PLYP-D3(BJ)": 0.7, "CCSD(T)": 0.73}, "agreement": "They agree on its sign, and span 0.29 eV (48% of ωB97M-V's).", "of_which_eV": {"zero-point": 0.05, "spin–orbit": 0.0}}, "anion's_vertical_detachment_energy": {"eV": {"ωB97M-V": 0.71, "PBE0-D3(BJ)": 0.88, "r²SCAN-D4": 1.09, "B2GP-PLYP-D3(BJ)": 0.84, "CCSD(T)": 0.91}, "agreement": "They agree on its sign, and span 0.38 eV (54% of ωB97M-V's).", "of_which_eV": {"spin–orbit": -0.01}}, "the_ion's_relaxation_from_the_neutral's_structure_in_ωB97M-V_eV": -0.05, "the_extra_electron's_orbital_in_the_relaxed_anion_in_ωB97M-V": {"percent_on": {"Ni 4s": 74, "beyond the free atoms' filled and partly filled shells": 23}, "rms_radius_Å": 2.4, "without_that_electron_it_is_a": "doublet"}}, "breaking": {"a_threshold_is": "The least energy that an electron has to bring, for two parts at rest in their lowest forms. An ion can appear later than that, since no barrier or rate of breaking is calculated, and attachment happens only at the molecule's resonances, which aren't calculated either. A negative threshold means that the step gives out energy. To break a bond into neutrals or an ion pair, an electron usually has to excite the molecule first, which can take several eV more than the energy given. Only the breaks that are listed were calculated, and another, such as one within a ligand or the loss of H2 or HX, may need less.", "breaks": [{"parts": [{"species": "Ni", "name": "nickel atom", "spins": {"Ni": "triplet", "Ni⁺": "doublet", "Ni⁻": "doublet"}, "in_ωB97M-V_eV": {"adiabatic ionisation energy": 7.5, "adiabatic electron affinity": 1.06}}, {"species": "Cp", "name": "cyclopentadienyl radical", "spins": {"Cp": "doublet", "Cp⁺": "triplet", "Cp⁻": "singlet"}, "in_ωB97M-V_eV": {"adiabatic ionisation energy": 8.32, "adiabatic electron affinity": 1.78}}], "thresholds": [{"bond dissociation energy at 0 K": "NiCp → Ni + Cp", "eV": {"ωB97M-V": 2.93, "PBE0-D3(BJ)": 2.69, "r²SCAN-D4": 2.75, "B2GP-PLYP-D3(BJ)": 2.89, "CCSD(T)": 3.27}, "agreement": "They agree on its sign, and span 0.58 eV (20% of ωB97M-V's).", "of_which_eV": {"zero-point": -0.1, "spin–orbit": 0.02}}, {"dissociative ionisation": "e⁻ + NiCp → Ni⁺ + Cp + 2 e⁻", "eV": {"ωB97M-V": 10.43, "PBE0-D3(BJ)": 10.52, "r²SCAN-D4": 11.03, "B2GP-PLYP-D3(BJ)": 10.54, "CCSD(T)": 10.86}, "agreement": "They agree on its sign, and span 0.60 eV (6% of ωB97M-V's).", "of_which_eV": {"zero-point": -0.1, "spin–orbit": 0.0}, "dissociation_energy_of_NiCp⁺_into_these_in_ωB97M-V_eV": 3.51}, {"dissociative ionisation": "e⁻ + NiCp → Ni + Cp⁺ + 2 e⁻", "eV": {"ωB97M-V": 11.25, "PBE0-D3(BJ)": 10.94, "r²SCAN-D4": 10.95, "B2GP-PLYP-D3(BJ)": 11.07, "CCSD(T)": 11.66}, "agreement": "They agree on its sign, and span 0.72 eV (6% of ωB97M-V's).", "of_which_eV": {"zero-point": -0.02, "spin–orbit": 0.02}, "dissociation_energy_of_NiCp⁺_into_these_in_ωB97M-V_eV": 4.32}, {"dissociative attachment": "e⁻ + NiCp → Ni⁻ + Cp", "eV": {"ωB97M-V": 1.87, "PBE0-D3(BJ)": 1.69, "r²SCAN-D4": 1.78, "B2GP-PLYP-D3(BJ)": 1.89, "CCSD(T)": 2.09}, "agreement": "They agree on its sign, and span 0.40 eV (21% of ωB97M-V's).", "of_which_eV": {"zero-point": -0.1, "spin–orbit": 0.0}, "dissociation_energy_of_NiCp⁻_into_these_in_ωB97M-V_eV": 2.48}, {"dissociative attachment": "e⁻ + NiCp → Ni + Cp⁻", "eV": {"ωB97M-V": 1.15, "PBE0-D3(BJ)": 0.96, "r²SCAN-D4": 1.07, "B2GP-PLYP-D3(BJ)": 1.05, "CCSD(T)": 1.46}, "agreement": "They agree on its sign, and span 0.50 eV (43% of ωB97M-V's).", "of_which_eV": {"zero-point": -0.1, "spin–orbit": 0.02}, "dissociation_energy_of_NiCp⁻_into_these_in_ωB97M-V_eV": 1.76}, {"ion pair": "e⁻ + NiCp → Ni⁺ + Cp⁻ + e⁻", "eV": {"ωB97M-V": 8.65, "PBE0-D3(BJ)": 8.79, "r²SCAN-D4": 9.35, "B2GP-PLYP-D3(BJ)": 8.7, "CCSD(T)": 9.05}, "agreement": "They agree on its sign, and span 0.70 eV (8% of ωB97M-V's).", "of_which_eV": {"zero-point": -0.1, "spin–orbit": 0.0}}]}], "notes": ["In ωB97M-V the lowest dissociative ionisation here is e⁻ + NiCp → Ni⁺ + Cp + 2 e⁻, at 10.43 eV. Another is lower in r²SCAN-D4.", "In ωB97M-V the lowest dissociative attachment here is e⁻ + NiCp → Ni + Cp⁻, at 1.15 eV. It's the lowest in the other methods too."]}, "structures": [{"species": "NiCp", "spin": "doublet", "⟨S²⟩_in_ωB97M-V": 0.75, "spins_relaxed": ["doublet", "quartet"], "in_ωB97X-D3(BJ)": {"parts": [{"part": "Ni", "count": 1, "Hirshfeld_charge_e": 0.27, "Hirshfeld_spin": 0.91}, {"part": "Cp", "count": 1, "distances_Å": {"Ni–C": [2.134, 2.136, 2.155, 2.157, 2.162]}, "Hirshfeld_charge_e": -0.27, "Hirshfeld_spin": 0.09}], "zero_point_energy_eV": 2.239, "atoms_Å": "Ni 0.000 0.000 0.000; C 2.014 0.590 -0.498; C 1.868 -0.803 -0.714; C 1.515 -1.407 0.535; C 1.476 -0.391 1.531; C 1.747 0.848 0.884; H 2.298 1.326 -1.236; H 2.022 -1.325 -1.648; H 1.362 -2.464 0.702; H 1.286 -0.534 2.584; H 1.802 1.815 1.365"}}, {"species": "NiCp⁺", "spin": "triplet", "⟨S²⟩_in_ωB97M-V": 2.01, "spins_relaxed": ["singlet", "triplet", "quintet"], "electronic_energies_of_other_low_spins_over_this_one_eV": {"singlet": {"ωB97M-V": 0.37, "PBE0-D3(BJ)": 0.36, "r²SCAN-D4": 0.31, "B2GP-PLYP-D3(BJ)": 0.29, "note": "This is a mixture of spins (⟨S²⟩ is 1.01 in ωB97M-V), so the pure singlet's gap may differ much. It's probably about twice as large."}}, "starts_relaxed": {"by the learned potential": 32, "by DFT": 5}, "in_ωB97X-D3(BJ)": {"parts": [{"part": "Ni", "count": 1, "Hirshfeld_charge_e": 0.63, "Hirshfeld_spin": 1.38}, {"part": "Cp", "count": 1, "distances_Å": {"Ni–C": [2.14, 2.14, 2.14, 2.14, 2.14]}, "Hirshfeld_charge_e": 0.37, "Hirshfeld_spin": 0.62}], "zero_point_energy_eV": 2.32, "atoms_Å": "Ni 0.000 0.000 0.000; C 1.993 0.616 -0.476; C 1.867 -0.789 -0.686; C 1.525 -1.392 0.560; C 1.440 -0.360 1.541; C 1.729 0.881 0.901; H 2.238 1.352 -1.229; H 1.999 -1.305 -1.627; H 1.353 -2.446 0.730; H 1.193 -0.495 2.584; H 1.740 1.852 1.374"}}, {"species": "NiCp⁻", "spin": "triplet", "⟨S²⟩_in_ωB97M-V": 2.01, "spins_relaxed": ["singlet", "triplet"], "electronic_energies_of_other_low_spins_over_this_one_eV": {"singlet": {"ωB97M-V": 0.06, "PBE0-D3(BJ)": 0.12, "r²SCAN-D4": 0.16, "B2GP-PLYP-D3(BJ)": 0.12, "note": "This is a mixture of spins (⟨S²⟩ is 1.01 in ωB97M-V), so the pure singlet's gap may differ much. It's probably about twice as large."}}, "starts_relaxed": {"by the learned potential": 28, "by DFT": 4}, "in_ωB97X-D3(BJ)": {"parts": [{"part": "Ni", "count": 1, "Hirshfeld_charge_e": -0.37, "Hirshfeld_spin": 1.79}, {"part": "Cp", "count": 1, "distances_Å": {"Ni–C": [2.257, 2.263, 2.276, 2.285, 2.288]}, "Hirshfeld_charge_e": -0.63, "Hirshfeld_spin": 0.21}], "zero_point_energy_eV": 2.187, "atoms_Å": "Ni 0.000 0.000 0.000; C -1.665 1.532 0.031; C -0.817 1.839 -1.063; C -0.853 0.737 -1.956; C -1.763 -0.227 -1.440; C -2.261 0.262 -0.210; H -1.845 2.162 0.892; H -0.224 2.736 -1.179; H -0.303 0.654 -2.884; H -2.011 -1.175 -1.898; H -2.960 -0.243 0.442"}}], "notes_on_the_results": {"doubts": ["ωB97M-V is 0.43 eV from CCSD(T) for e⁻ + NiCp → Ni⁺ + Cp + 2 e⁻ (and over 0.35 eV for 2 more thresholds), so the main value is unsure.", "The singlet of NiCp⁻ lies too close to its triplet to be sure of its spin.", "In r²SCAN-D4, Ni slid away from the electronic state that it started in."]}, "run_times": ["ωB97X-D3(BJ) relaxations of a neutral species, with its vibrations, and its single points in four functionals and with spin–orbit coupling, and its ions at that structure, its Hartree–Fock orbitals and its dipole in small fields, in PySCF (11 atoms): 1,673 s on 8 vCPUs (AMD EPYC).", "CCSD(T) in a quadruple-zeta basis, in PySCF, 6 runs (11 atoms): 1,775 to 3,931 s each on 16 vCPUs (AMD EPYC).", "search over the ions' shapes, conformers and spins, with the learned potential OrbMol-v2, 2 runs (10 to 11 atoms): 28 to 64 s each on 4 vCPUs (AMD EPYC).", "ωB97X-D3(BJ) relaxations of a cation, with its vibrations, and its single points in four functionals and with spin–orbit coupling, in PySCF (11 atoms): 1,756 s on 8 vCPUs (AMD EPYC).", "ωB97X-D3(BJ) relaxations of an anion, with its vibrations, and its single points in four functionals and with spin–orbit coupling, in PySCF (11 atoms): 2,367 s on 8 vCPUs (AMD EPYC).", "ωB97X-D3(BJ) relaxations of a neutral species, with its vibrations, and its single points in four functionals and with spin–orbit coupling, and its ions at that structure, its Hartree–Fock orbitals and its dipole in small fields, in PySCF, 2 runs (1 to 10 atoms): 98 to 519 s each on 4 vCPUs (AMD EPYC).", "CCSD(T) in a quadruple-zeta basis, in PySCF, 3 runs (1 atoms): 16 to 70 s each on 4 vCPUs (AMD EPYC).", "ωB97X-D3(BJ) relaxations of a cation, with its vibrations, and its single points in four functionals and with spin–orbit coupling, in PySCF, 2 runs (1 to 10 atoms): 45 to 537 s each on 4 vCPUs (AMD EPYC).", "ωB97X-D3(BJ) relaxations of an anion, with its vibrations, and its single points in four functionals and with spin–orbit coupling, in PySCF, 2 runs (1 to 10 atoms): 99 to 441 s each on 4 vCPUs (AMD EPYC).", "CCSD(T) in a quadruple-zeta basis, in PySCF, 3 runs (10 atoms): 145 to 487 s each on 8 vCPUs (AMD EPYC, Intel Xeon)."]}